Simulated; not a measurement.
{"formula": "Mg4MnSe5", "space_group": "I-4", "property": "electronic permittivity and Born charges", "method": {"name": "HSE06 perturbation theory, with the ions held, on the structure from r²SCAN+rVV10, in its magnetic order and averaged over that order's domains", "program": "dft", "known_error": "In our tests of HSE06 on 15 magnetic insulators, beside four in which it gave no value or didn't finish, the electronic permittivity was typically 6% from the measured one, and no crystal's mean error was much over 10%, except in two compounds of Eu, whose values were 20 and 51% too high."}, "notes": ["The indices and the reflectance, at normal incidence, hold well below the gap and above the vibrations, and the polarisability is by Clausius and Mossotti's relation.", "Tensors have x along a and y in the plane of a and b, and a Born tensor is that of the atom at its site's listed position, with a row for each direction of the field. An element's sites are numbered in the structure's order.", "The structure's stability wasn't tested in HSE06.", "The remaining notes are on the crystal's structure and ground state.", "Without a U, the gap in r²SCAN+rVV10 of a compound with moments on an open d shell can be several times too narrow.", "r²SCAN+rVV10 can choose the wrong magnetic order, or give one to a crystal that really has none."], "caution": "Some of these results are doubtful; see the notes after them.", "values": {"electronic_permittivity": 4.44, "refractive_index": 2.11, "principal_refractive_indices": [2.107, 2.107, 2.107], "birefringence": 0.0, "reflectance_below_the_gap": 0.127, "electronic_polarisability_Å3_per_formula_unit": 32.9, "electronic_permittivity_tensor": [[4.44, 0, 0], [0, 4.44, 0], [0, 0, 4.44]], "born_charges_e": [{"site": "Mg", "mean": 1.92, "tensor": [[1.88, 0.05, 0.06], [0.05, 1.95, 0], [-0.07, 0, 1.92]]}, {"site": "Mn", "mean": 1.83}, {"site": "Se1", "mean": -1.91, "tensor": [[-1.92, 0.01, 0], [-0.01, -1.92, 0], [0, 0, -1.9]]}, {"site": "Se2", "mean": -1.9, "tensor": [[-1.86, 0.06, 0.04], [0.07, -1.93, -0.08], [0.02, -0.09, -1.9]]}]}, "structure": {"cell": {"a": 9.348, "c": 5.913}, "sites": [["Mg", "8g", 0.1002, 0.2994, 0.4993], ["Mn", "2a", 0, 0, 0], ["Se", "2c", 0, 0.5, 0.25], ["Se", "8g", 0.0988, 0.8013, 0.7525]], "relaxed_in": "r²SCAN+rVV10", "starting_structure": "a calculated one, made by putting other elements into a structure from the Materials Project or the Crystallography Open Database and relaxing it with the learned potential PET-OMat"}, "ground_state": {"method": "r²SCAN+rVV10", "program": "dft", "energy_above_hull_meV_per_atom": 31, "magnetic_order": "antiferromagnetic", "kind_of_order_is_decided_in_this_method": false}, "notes_on_the_results": {"notes": ["Those differ slightly, which adds to the error of any difference between the runs, and can by itself fail a check.", "The field's k-mesh was a little too coarse. So HSE06's response is corrected by half of the change that PBEsol+U shows from that mesh to a converged one, since HSE06's electronic permittivity changed by about that share in our tests. Uncorrected, the mean electronic permittivity is 4.38.", "The remaining notes are on the crystal's structure and ground state.", "The magnetic order is undecided, since the lowest states are too close to rank with confidence.", "The gap depends on the order: in r²SCAN+rVV10 and on the same k-points, another state, with a net moment of 5.0 μB per formula unit, has a gap that is 0.21 eV narrower."]}, "run_times": {"this_property": ["HSE06 single point (20 atoms, 12 k-points, spin-polarised): 54 s on 16 vCPUs (AMD EPYC).", "HSE06 DFPT permittivity and Born charges with their ground state (20 atoms, 12 k-points, spin-polarised): 22 min on 32 vCPUs (AMD EPYC).", "PBEsol+U single point, 2 runs (20 atoms, spin-polarised): 53 s (24 k-points) and 2.2 min (84 k-points) on 4 vCPUs (Intel Xeon).", "PBEsol+U single point with band energies (20 atoms, 84 k-points, bands at 90 k-points, spin-polarised): 6 s on one H100 GPU.", "PBEsol+U single point with band energies (20 atoms, 84 k-points, bands at 14 k-points, spin-polarised): 51 s on 16 vCPUs (AMD EPYC).", "PBEsol+U DFPT permittivity and Born charges with their ground state (20 atoms, 12 k-points, spin-polarised): 2.9 min on 16 vCPUs (AMD EPYC).", "PBEsol+U DFPT permittivity and Born charges with their ground state (20 atoms, 40 k-points, further k-points of its own for the field's response, spin-polarised): 6.3 min on 16 vCPUs (AMD EPYC).", "Together these used 15 vCPU-hours and 6 s of an H100."]}}